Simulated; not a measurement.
{"formula": "P5N5Br10", "space_group": "P-1", "property": "Bader charges", "method": {"name": "r²SCAN+rVV10, with Bader's analysis of the density", "program": "our DFT code", "known_error": "In our tests on over 100 crystals, our DFT code's and VASP's mean charges of an element differed by 0.01 e in the median, and by about 0.3 e at most, in perchlorates, where our DFT code's match a calculation with all the electrons."}, "notes": ["A Bader charge is not an oxidation state: in a salt it's usually smaller, and in an alloy it also counts how the atoms share the space.", "Our own script averages the atoms' charges, and gives any maximum of the density on a bond between two like atoms of a non-metal or metalloid to those atoms.", "The remaining notes are on the crystal's structure and ground state.", "In a crystal of molecules, the gap in r²SCAN+rVV10 was typically 35 to 45% narrower than by G₀W₀ in our tests."], "structure": {"cell": {"a": 9.321, "b": 10.341, "c": 11.844, "alpha": 101.3, "beta": 112.89, "gamma": 93.16}, "sites": [["P", "2i", 0.1139, 0.3143, 0.406], ["P", "2i", 0.1459, 0.4785, 0.2457], ["P", "2i", 0.1914, 0.0411, 0.3362], ["P", "2i", 0.3075, 0.0069, 0.1405], ["P", "2i", 0.3327, 0.2945, 0.1684], ["N", "2i", 0.1487, 0.4494, 0.372], ["N", "2i", 0.1622, 0.1892, 0.3379], ["N", "2i", 0.1879, 0.3706, 0.154], ["N", "2i", 0.2853, 0.1429, 0.1002], ["N", "2i", 0.2983, 0.9896, 0.2667], ["Br", "2i", 0.0349, 0.0922, 0.7455], ["Br", "2i", 0.0867, 0.4809, 0.8712], ["Br", "2i", 0.1355, 0.723, 0.6312], ["Br", "2i", 0.1386, 0.8555, 0.9822], ["Br", "2i", 0.2331, 0.3534, 0.6112], ["Br", "2i", 0.297, 0.6696, 0.2993], ["Br", "2i", 0.3053, 0.009, 0.5252], ["Br", "2i", 0.4696, 0.3836, 0.0796], ["Br", "2i", 0.462, 0.0473, 0.8449], ["Br", "2i", 0.4939, 0.6678, 0.6334]], "relaxed_in": "r²SCAN+rVV10", "starting_structure": "a measured one from the Crystallography Open Database"}, "values": {"mean_charges_e": {"P": 2.76, "N": -2.12, "Br": -0.32}, "mean_basin_volumes_Å3": {"P": 6.6, "N": 18.0, "Br": 37.7}}, "ground_state": {"method": "r²SCAN+rVV10", "program": "our DFT code", "energy_above_hull_meV_per_atom": 0, "magnetic_order": "none"}, "run_times": {"this_property": ["Our DFT code, r²SCAN+rVV10 single point with Bader charges (40 atoms, 48 k-points): 89 s on 16 vCPUs (Intel Xeon)."]}}